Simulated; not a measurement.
{"formula": "Na6PoO5", "space_group": "I4mm", "property": "relaxed structure and formation energy", "method": {"name": "r²SCAN", "program": "our DFT code", "known_error": "On oxides and halides in our tests, it missed measured formation enthalpies by 0.07 eV per atom and volumes by 1% on average."}, "notes": ["A learned potential took the relaxation's first steps, and DFT finished it. No distortion of lower symmetry was looked for, except any that an order of spins or orbitals brings, so the crystal may be unstable against one.", "The values with spin–orbit coupling rest on a further run, with no atom moved. All the others leave it out. In our tests on six compounds, our DFT code and VASP differed by 0.01 eV per atom on average in the coupling's effect on the formation energy.", "The hull is built from a list of measured and predicted phases of these elements, in the same method. Most of those were relaxed by a learned potential and then loosely by DFT, which in a few left the potential's cell as it was.", "Without spin–orbit coupling, which lowers free atoms of Tl, Pb, Bi and Po, the cohesive energy is too high.", "The density takes Po's mass number as 209.", "A label such as Na1 counts that element's sites, in the structure's order.", "The formation energy is relative to bcc Na, simple cubic Po and O₂ molecules.", "Nearly all the compounds of Po from which the hull is built are copies of like elements' compounds, so a missing competing phase is likelier than usual.", "Polonium has no stable isotope, so this crystal is radioactive.", "Without spin–orbit coupling, the gap in r²SCAN of a compound of Pb, Bi or Po can be far wider than the real one, as it is in PbTe and Bi₂Te₃.", "With spin–orbit coupling a gap in r²SCAN is usually too narrow, so it needn't be nearer the real one than the gap without."], "values": {"formation_energy_eV_per_atom": -1.428, "energy_above_hull_meV_per_atom": 25, "cohesive_energy_eV_per_atom": 3.33, "band_gap_eV": 2.48, "gap_is_direct": false, "least_direct_gap_eV": 2.62, "density_g_per_cm3": 4.16, "volume_Å3_per_atom": 14.21, "magnetic_order": "none", "formation_energy_with_spin_orbit_eV_per_atom": -1.374, "band_gap_with_spin_orbit_eV": 2.05, "least_direct_gap_with_spin_orbit_eV": 2.1, "dimensions_of_bonding": 3, "is_polar": true, "nearest_neighbours_Å": {"Po–O": 2.12, "Na–O": 2.22}, "neighbours": {"Na1": "4 O (2 at 2.22 and 2 at 2.27 Å) [NaO₄ tetrahedron, angles 102 to 112°]", "Na2": "5 O (1 at 2.42, 2 at 2.50 and 2 at 2.54 Å) [distorted NaO₅ square pyramid]", "Po": "5 O (1 at 2.12 and 4 at 2.23 Å) [PoO₅ square pyramid]", "O1": "1 Po at 2.12 Å and 4 Na at 2.42 Å", "O2": "6 Na at 2.22 to 2.54 Å and 1 Po at 2.23 Å"}, "shortest_distances_of_other_pairs_Å": {"Na–Na": 2.76, "Na–Po": 3.28}, "lowest_mixture_of_other_formulas": [{"formula": "Na6PoO6", "space_group": "R-3", "share_of_atoms": 0.812, "formation_energy_eV_per_atom": -1.504, "structure_is_by_analogy": true}, {"formula": "Na2O", "space_group": "Fm-3m", "share_of_atoms": 0.125, "formation_energy_eV_per_atom": -1.356, "structure_is_from": "the Materials Project"}, {"formula": "Na2Po", "space_group": "Fm-3m", "share_of_atoms": 0.062, "formation_energy_eV_per_atom": -0.976, "structure_is_by_analogy": true}], "energy_above_that_mixture_meV_per_atom": 25}, "structure": {"cell": {"a": 7.864, "c": 5.515}, "sites": [["Na", "4b", 0, 0.5, 0], ["Na", "8c", 0.199, 0.199, 0.0947], ["Po", "2a", 0, 0, 0.6566], ["O", "2a", 0, 0, 0.2719], ["O", "8d", 0.2752, 0, 0.7579]], "relaxed_in": "r²SCAN", "before_relaxation": {"source": "a guess, made by putting other elements into another crystal's structure, with its cell estimated from like compounds, by learned potentials and a fit to DFT's volumes", "space_group": "I4mm", "cell": {"a": 7.859, "c": 5.589}, "sites": [["Na", "4b", 0, 0.5, 0], ["Na", "8c", 0.199, 0.199, 0.0978], ["Po", "2a", 0, 0, 0.6547], ["O", "2a", 0, 0, 0.2685], ["O", "8d", 0.2767, 0, 0.7593]]}}, "notes_on_the_results": {"notes": ["Through its 4 O, Na1 shares edges with 6 Na, and corners with 8 Na (Na–O–Na 99 to 131°) and 4 Po. Through its 5 O, Na2 shares edges with 6 Na and 2 Po, and corners with 11 Na (Na–O–Na 99 to 150°) and 1 Po. Through its 5 O, Po shares edges with 8 Na, and corners with 12 Na.", "Another structure of this formula, one built by analogy with a form of Na₆PbO₅, in space group Cmcm, lies 8 meV per atom above the crystal.", "The relaxed crystal is itself among the listed phases, one built by analogy with a form of Na₆PbO₅.", "No moments survive from a start with parallel spins.", "The band gap is indirect, from the zone-boundary point k = (0.5, 0.5, 0.5) to a point near k = (0.03, 0.03, 0.51). The least direct gap lies at the zone-boundary point k = (0.5, 0.5, 0.5). Here k is in the reciprocal axes of the conventional cell."]}, "run_times": {"relaxation_and_ground_state": ["The learned potential PET-MAD, first guess at the structure, which DFT may not use (12 atoms): 9 s on 4 vCPUs (AMD EPYC).", "Our DFT code, r²SCAN single point, 3 runs (12 atoms): from 10 s (32 k-points) to 29 s (48 k-points, spin-polarised) on 4 vCPUs (Intel Xeon), summing to 60 s.", "Our DFT code, r²SCAN relaxation (12 atoms, 48 k-points, 8 steps): 49 s on 4 vCPUs (Intel Xeon).", "Our DFT code, r²SCAN single point with band energies, 3 runs (12 atoms, 48 k-points): from 11 s (bands at 15 k-points) to 32 s (bands at 39 k-points) on 4 vCPUs (Intel Xeon), summing to 71 s.", "Our DFT code, r²SCAN+SOC single point with band energies (12 atoms, 32 k-points, bands at 10 k-points): 74 s on 4 vCPUs (Intel Xeon).", "Our DFT code, r²SCAN+SOC single point with band energies (12 atoms, 32 k-points, with a search for the band edges over many further k-points): 1.9 min on 16 vCPUs (Intel Xeon).", "Together these used 48 vCPU-minutes."]}}